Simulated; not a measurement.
{"formula": "Li3Fe2HP4O14", "space_group": "P-1", "property": "magnetic ground state among collinear orders", "method": {"name": "r²SCAN+U (U = 2.5 eV on Fe)", "program": "dft", "known_error": "On oxides and halides with a U in our tests, it told rightly whether a magnet has a net moment or is an antiferromagnet in 158 of 184, missed measured ordered moments by 0.3 μB on average, and gave an order to 10 of 11 that really have none. Its competing phases and elements may have used any of our builds. Put on one zero, their energies agreed within 0.13 meV per atom in nine of ten, but about one magnetic run in fifty ended in another state."}, "notes": ["The moments are spins alone, and a site's is that within a sphere whose radius is about 0.4 of its atom's shortest bond.", "A label such as O3 counts that element's sites, in the structure's order.", "In our tests on oxides, the gap in r²SCAN with a U missed measured ones by 0.5 eV on average, and was about as often too wide as too narrow."], "caution": "Some of these results are doubtful; see the notes after them.", "values": {"magnetic_order": "antiferromagnetic", "kind_of_order_is_decided_in_this_method": true, "net_moment_μB_per_formula_unit": 0.0, "site_moments_μB": {"Fe": [3.41, -3.41], "O3": [0.03, -0.03]}, "list_of_orders": [{"order": "the ground state's order (spins opposed in none of the Fe–Fe pairs at 4.89 Å, all at 4.95 Å, all at 6.34 Å and all at 6.43 Å)", "energy_meV_per_magnetic_atom": -1.3}, {"order": "spins opposed in none of the Fe–Fe pairs at 4.89 Å, all at 4.95 Å, all at 6.34 Å and none at 6.43 Å", "energy_meV_per_magnetic_atom": -1.3}, {"order": "spins opposed in all of the Fe–Fe pairs at 4.89 Å, none at 4.95 Å, all at 6.34 Å and none at 6.43 Å", "energy_meV_per_magnetic_atom": -1.3}, {"order": "spins opposed in all of the Fe–Fe pairs at 4.89 Å, none at 4.95 Å, all at 6.34 Å and all at 6.43 Å", "energy_meV_per_magnetic_atom": -1.3}, {"order": "parallel spins", "energy_meV_per_magnetic_atom": 0}]}, "structure": {"cell": {"a": 4.949, "b": 4.895, "c": 12.68, "alpha": 84.66, "beta": 86.17, "gamma": 63.29}, "sites": [["Li", "1a", 0, 0, 0], ["Li", "2i", 0.2928, 0.1996, 0.428], ["Fe", "2i", -0.0138, 0.0797, 0.7493], ["H", "1c", 0, 0.5, 0], ["P", "2i", 0.3467, 0.4559, 0.6472], ["P", "2i", 0.3685, 0.3984, 0.8734], ["O", "2i", 0.0783, 0.7755, 0.6352], ["O", "2i", 0.2042, 0.2911, 0.9602], ["O", "2i", 0.2915, 0.7831, 0.123], ["O", "2i", 0.2544, 0.7407, 0.8638], ["O", "2i", 0.2789, 0.3074, 0.7626], ["O", "2i", 0.3547, 0.5324, 0.3415], ["O", "2i", 0.3548, 0.2327, 0.5721]], "relaxed_in": "r²SCAN+U (U = 2.5 eV on Fe)", "starting_structure": "a calculated one from the Materials Project"}, "ground_state": {"method": "r²SCAN+U", "program": "dft", "energy_above_hull_meV_per_atom": 37}, "notes_on_the_results": {"notes": ["By their coarse meshes of k-points, the list's energies can be several meV off.", "Spins are parallel out to 4.89 Å, and opposed in all of the Fe–Fe pairs at 4.95 Å and in all at 5.17 Å. The spins form alternating (102) layers, 3.7 Å apart.", "This is the lowest state found from 17 collinear starts. The list's distances and energies, per Fe, are from rougher runs with fewer k-points, on the structure relaxed from parallel spins. With the full k-points, and relaxed only where that promised a gain, this state lies 1.3 meV per Fe below parallel spins. Relaxing this order promised next to no gain, so its structure is the one to which the parallel start relaxed. The list leaves out further states, from −1.3 up.", "The electrons with a U may settle in several states, and this is the lowest that a search found in this cell."]}}